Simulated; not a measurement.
{"formula": "K2ThSeS2", "space_group": "C2/m", "property": "Bader charges", "method": {"name": "r²SCAN+rVV10, with Bader's analysis of the density", "program": "our DFT code", "known_error": "In our tests on over 100 crystals, our DFT code's and VASP's mean charges of an element differed by 0.01 e in the median, and by about 0.3 e at most, in perchlorates, where our DFT code's match a calculation with all the electrons."}, "notes": ["A Bader charge is not an oxidation state: in a salt it's usually smaller, and in an alloy it also counts how the atoms share the space.", "Our own script averages the atoms' charges, and gives any maximum of the density on a bond between two like atoms of a non-metal or metalloid to those atoms.", "The values leave out spin–orbit coupling.", "The remaining notes are on the crystal's structure and ground state.", "The gap in r²SCAN+rVV10 is typically 20 to 30% too narrow, by our tests."], "values": {"mean_charges_e": {"K": 0.81, "Th": 2.34, "Se": -1.3, "S": -1.32}, "mean_basin_volumes_Å3": {"K": 21.6, "Th": 21.7, "Se": 40.5, "S": 36.9}}, "structure": {"cell": {"a": 7.461, "b": 12.997, "c": 7.827, "beta": 109.2}, "sites": [["K", "2a", 0, 0, 0], ["K", "2d", 0, 0.5, 0.5], ["K", "4g", 0, 0.3378, 0], ["Th", "4h", 0, 0.1721, 0.5], ["Se", "4i", 0.2124, 0, 0.7196], ["S", "8j", 0.2424, 0.1845, 0.291]], "relaxed_in": "r²SCAN+rVV10", "starting_structure": "a calculated one, made by putting other elements into a structure from the Materials Project or the Crystallography Open Database and relaxing it with the learned potential PET-OMat"}, "ground_state": {"method": "r²SCAN+rVV10", "program": "our DFT code", "energy_above_hull_meV_per_atom": 6, "magnetic_order": "none"}, "run_times": {"this_property": ["Our DFT code, r²SCAN+rVV10 single point with Bader charges (12 atoms, 108 k-points): 12 s on 16 vCPUs (Intel Xeon)."]}}